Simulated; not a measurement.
{"formula": "CaZrV2O8", "space_group": "I-4m2", "property": "point defect", "of": {"defect": "V vacancy", "site": ["V", "2b", 0, 0, 0.5]}, "method": {"name": "DD-RSH-CAM supercell at one k-point, with the atoms held where r²SCAN left them after a search in PBEsol, and corrected for its size", "program": "VASP 6.6.1, with our DFT code for the band gap and the permittivities, and pydefect 0.10.1 for the correction"}, "notes": ["Each charge's spin was chosen at a k-point that splits degenerate levels, and in PBEsol unless another came close there, so a higher one may be the true one. Only the nearest neighbours are listed, so longer bonds may be left out.", "The remaining notes are on the crystal's structure and ground state.", "In our tests on thirteen oxides of pentavalent V, the gap in r²SCAN was from 13% narrower than the measured one to 30% wider, and more often wider."], "caution": "Some of these results are doubtful; see the notes after them.", "values": {"host_band_gap_eV": 5.35, "stable_charges": null, "transition_levels": [{"charges": "+3/+1", "above_valence_band_eV": 2.09, "below_conduction_band_eV": 3.26}, {"charges": "+1/-2", "above_valence_band_eV": 3.47, "below_conduction_band_eV": 1.88}, {"charges": "-2/-5", "above_valence_band_eV": null, "below_conduction_band_eV": null}]}, "structure": {"cell": {"a": 7.011, "c": 6.143}, "sites": [["Ca", "2a", 0, 0, 0], ["Zr", "2c", 0, 0.5, 0.25], ["V", "2b", 0, 0, 0.5], ["V", "2d", 0, 0.5, 0.75], ["O", "8i", 0.1964, 0, 0.6649], ["O", "8i", 0.3219, 0, 0.0612]], "relaxed_in": "r²SCAN", "starting_structure": "a calculated one from the Materials Project"}, "ground_state": {"method": "r²SCAN", "program": "our DFT code", "energy_above_hull_meV_per_atom": 0, "magnetic_order": "none"}, "notes_on_the_results": {"notes": ["Charges from +3 to −5 were calculated, in a supercell of 72 atoms whose images lie 9.9 Å apart. There, at one mean-value k-point, away from Γ, VASP relaxed 67 defect structures with PBEsol, and then, with r²SCAN, the best at each charge that the defect held. A relaxation stops, often at its first step in the second functional, once it is predicted to gain under 4 meV more in the first or 8 meV in the second, and that gain is counted. One that runs out of steps may have up to 50 meV left. The size correction (after Kumagai and Oba) uses a static permittivity of 13 to 21 by axis. Of two sites it is on the one that is lowest at a charge of −5, by 2.02 eV in PBEsol. Its other charges were started only there, and on another site its levels may differ.", "VASP then ran DD-RSH-CAM on nine of the defect's structures and on the perfect cell, with the atoms held. Those are the states that were stable in r²SCAN or might become so, and the hybrid hasn't tested any other charge. The valence-band top is the perfect cell's highest level, moved by r²SCAN's step from its k-point to the true top, and the gap of 5.4 eV is DD-RSH-CAM's by our DFT code. DD-RSH-CAM's share of exact exchange falls from 100% at short range to 23% at long range, which is the inverse of the crystal's electronic permittivity, and is half way between at 0.3 Å. Where a band edge is made of d levels whose shell isn't full, DD-RSH-CAM's gap can be far too wide: by 1 to 3 eV in the monoxides from MnO to NiO (Liu et al., 2020, J. Phys.: Condens. Matter 32, 015502). In our tests it is 0.7 eV too wide in TiO₂, whose shell is empty, and in LiCoO₂, whose cobalt has no moment, it is 6.5 eV where HSE06 gives 4.2.", "The study in r²SCAN has these doubts. The closed shell at a charge of −3 came out unstable beside a stable open one, from whose structure it wasn't started. So a lower form or spin of it may have been missed, and its energy and levels aren't settled. The hybrid ran only on its structures, so a level beside a charge of −3 isn't settled here either.", "As the Fermi level rises through the gap, the defect's charge seems to go from +3 to +1, then −2, then −5. (+3/+1) lies 2.09 eV above the valence-band top and 3.26 eV below the conduction-band bottom. It takes more than one electron at once (negative U), and there the charge +2 lies 0.29 eV higher. (+1/−2) lies 3.47 eV above the valence-band top and 1.88 eV below the conduction-band bottom. It takes more than one electron at once (negative U), and there the charge 0 lies 0.23 eV higher and −1 lies 0.30 eV higher. (−2/−5) isn't settled, and came out 4.16 eV above the valence-band top and 1.20 eV below the conduction-band bottom. It takes more than one electron at once (negative U), and there the charge −3 lies 1.02 eV higher and −4 lies 0.14 eV higher.", "Counting from the valence-band top, the study from r²SCAN's energies, in HSE06's gap of 4.0 eV, has (+3/+2) at 0.85 eV; (+2/+1) at 1.78 eV; (+1/−1) at 2.41 eV; (−1/−2) at 2.51 eV; (−2/−5) at 3.05 eV. That puts (+3/+2) 3.13 eV, (+2/+1) 2.20 eV, (+1/−1) 1.57 eV, (−1/−2) 1.47 eV and (−2/−5) 0.93 eV below HSE06's conduction-band bottom. Not all of that study's levels are settled.", "At a charge of −5, its 4 nearest O (at first 1.71 Å away) move about 0.2 Å outwards. At a charge of −2, with one unpaired electron and 93% of the atoms' spin on two O, one O atom nearby moves 1.7 Å, and then has 1 O at 1.32 Å. At a charge of +1, with two unpaired electrons and 95% of the atoms' spin on four O, one O atom nearby moves 2.3 Å, into the empty site, and then has 1 O at 1.33 Å, while one other O atom moves 2.3 Å, and 4 atoms have between them formed 2 O–O bonds of 1.33 Å. At a charge of +3, with two unpaired electrons and 84% of the atoms' spin on three O, one O atom nearby moves 2.0 Å, into the empty site, and then has 1 O at 1.23 Å, while one other O atom moves 1.6 Å, and 4 atoms have between them formed 2 O–O bonds of 1.23 Å.", "At a charge of +3, DD-RSH-CAM leaves a force of 3.3 eV/Å, net of any in the perfect cell, on an atom, so that state might gain up to some tenths of an eV by relaxing.", "At a charge of −3 or above, the vacancy's holes can bond the anions around it in many ways. So further starting structures brought those anions together, or moved one towards the empty site. The most promising new structures, if any, were also relaxed in r²SCAN, and count where it finds them clearly lower. A still lower one isn't ruled out. At a charge of −5 the correction for the cell's size is 3.4 eV. It takes the charge as a point, and hasn't been tested here at so high a charge, so what rests on that state is less sure than usual.", "In r²SCAN another spin lay about as low at a charge of +1. The hybrid wasn't run with that spin, so such a charge may be more stable than it seems here."], "on_the_method": {"known_error": "This sort of defect wasn't checked systematically, but donors' levels deeper than 0.1 eV were 0.4 eV from measured ones on average, and anion vacancies' 0.2 eV."}}, "run_times": {"this_property": ["Our DFT code, r²SCAN DFPT permittivity and Born charges with their ground state (12 atoms, 5×5×5 k-mesh, further k-points of its own for the field's response): 16 s on 4 vCPUs (Intel Xeon 6975P-C).", "Our DFT code, RPA@r²SCAN dielectric matrix at one q-point with its ground state (12 atoms, 4 k-points, 630 empty bands, 150 eV screening cutoff): 13 s on 16 vCPUs (Intel Xeon).", "Our DFT code, DD-RSH-CAM single point (12 atoms, 4×4×4 k-mesh): 15 s on 16 vCPUs (AMD EPYC).", "Our DFT code, DD-RSH-CAM's screened stand-in single point with band energies (12 atoms, 4×4×4 k-mesh, bands at 1 k-point): 33 s on 16 vCPUs (AMD EPYC).", "Our DFT code, r²SCAN single point (12 atoms, 4×4×4 k-mesh): 4 s on 4 vCPUs (AMD EPYC 9R45).", "Our DFT code, HSE06 single point with band energies (12 atoms, 4×4×4 k-mesh, bands at 1 k-point): 28 s on 16 vCPUs (AMD EPYC).", "Our DFT code, r²SCAN single point with band energies (12 atoms, 5×5×5 k-mesh, bands at 4 k-points): 8 s on 4 vCPUs (AMD EPYC).", "Our DFT code, r²SCAN DFPT Γ-point phonons, permittivity and Born charges with their ground state (12 atoms, 5×5×5 k-mesh, further k-points of its own for the field's response): 1.8 min on 4 vCPUs (Intel Xeon Platinum 8488C).", "pydefect, finite-size charge corrections, 87 runs: 2 to 3 s each on 4 vCPUs, summing to 3.3 min.", "Its runs, timed or not, include those on the perfect crystal, and the semilocal search for the defect's structures."]}}